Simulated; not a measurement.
{"formula": "MgAl2I8", "space_group": "C2/m", "property": "spin–orbit splittings at the band edges", "method": {"name": "r²SCAN with spin–orbit coupling", "program": "dft", "known_error": "In our tests on 11 semiconductors with no atom heavier than tellurium, r²SCAN's split-off energies were typically 5% under the measured ones (in Carrier and Wei, arXiv:cond-mat/0403409), while its gaps are usually too narrow, and its spin splittings have had only one test against measurement (Sakano et al., arXiv:1205.3005)."}, "notes": ["The bands, and so the gap, were made self-consistent with spin–orbit coupling, with no atom moved.", "The crystal has an inversion, which with time reversal keeps every level twofold, so no band's spins are split.", "Coordinates of k are in the reciprocal axes of the conventional cell.", "The remaining notes are on the crystal's structure and ground state.", "The gap of a halide in r²SCAN+rVV10 is typically 25 to 35% too narrow, by our tests.", "With spin–orbit coupling a gap in r²SCAN+rVV10 is usually too narrow, so it needn't be nearer the real one than the gap without."], "caution": "The crystal's structure or ground state is in some doubt; see the notes after the results.", "values": {"r²SCAN_gap_without_the_coupling_eV": 3.27, "r²SCAN_gap_with_the_coupling_eV": 3.04, "valence_top_at": "Γ", "conduction_bottom_at": "near k = (0.02, 0, 0.41)", "valence_spin_splitting_meV": 0, "valence_spin_splitting_coefficient_α_eV_Å": 0, "conduction_spin_splitting_meV": 0, "conduction_spin_splitting_coefficient_α_eV_Å": 0}, "structure": {"cell": {"a": 14.535, "b": 8.722, "c": 6.847, "beta": 91.97}, "sites": [["Mg", "2a", 0, 0, 0], ["Al", "4i", 0.1741, 0, 0.6216], ["I", "4i", 0.1739, 0, 0.2482], ["I", "4i", 0.3391, 0, 0.7378], ["I", "8j", 0.0843, 0.2297, 0.7571]], "relaxed_in": "r²SCAN+rVV10", "starting_structure": "a calculated one from the Alexandria database"}, "ground_state": {"method": "r²SCAN+rVV10", "program": "dft", "energy_above_hull_meV_per_atom": 7, "magnetic_order": "none"}, "notes_on_the_results": {"notes": ["Without the coupling, neither edge is a threefold level that lies clear of the other bands, so no split-off energy is given.", "The remaining notes are on the crystal's structure and ground state.", "The crystal's relaxation moved far from the starting structure.", "The crystal lies 7 meV per atom above another structure of this formula, one built by analogy with a form of MgAl₂Cl₈, in space group C2/c."]}, "run_times": {"this_property": ["r²SCAN single point, 2 runs (11 atoms): 11 s (24 k-points) and 19 s (90 k-points) on 4 vCPUs (Intel Xeon).", "r²SCAN single point with band energies (11 atoms, 24 k-points, bands at 67 k-points): 18 s on 16 vCPUs (Intel Xeon).", "r²SCAN single point with band energies, 2 runs (11 atoms, 24 k-points): 17 s (bands at 16 k-points) and 25 s (bands at 30 k-points) on 4 vCPUs (Intel Xeon).", "r²SCAN+SOC single point with band energies (11 atoms, 24 k-points, with a search for the band edges over many further k-points): 39 s on 16 vCPUs (Intel Xeon).", "Together these used 20 vCPU-minutes."]}}